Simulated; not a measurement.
{"material": "amorphous C₅₆Si₄₄ at 2.537 g/cm³", "nominal_atomic_percent": {"C": 56.0, "Si": 44.0}, "how_its_cells_were_made": "Learned potentials (NEPs) cooled 6 melts of about 100 atoms (starting temperature 3700 to 4000 K) at 8.1 to 35 K/ps, at the stated density. Of several coolings of each, the amorphous one of lowest energy was annealed by the learned potential PET-MAD. The amorphous ones were 6 from the NEP fitted to PBEsol. VASP, in r²SCAN+rVV10 without spin, then relaxed each glass's atoms at 0 K. Springs hindered gas molecules from forming while it was hot. The density is an input. So fast a quench leaves far more dangling bonds than a real film has, and the composition may really crystallise or unmix.", "cell": "Number 3 of 6. One cell's values scatter about the glass's.", "atoms_in_the_cell": {"C": 56, "Si": 44}, "structure": {"method": "A learned potential's quench, last relaxed in r²SCAN+rVV10 by our DFT code.", "cubic_cell_side_angstrom": 10.77, "positions_angstrom": {"C": [[2.11, 0.07, 1.3], [2.41, 9.85, 0.05], [4.94, 6.24, 0.09], [10.6, 8.56, 1.36], [10.16, 9.59, 0.31], [8.29, 8.65, 8.7], [7.92, 4.42, 10.1], [3.42, 10.2, 9.62], [5.31, 0.21, 5.34], [10.59, 1.43, 5.74], [7.65, 6.28, 2.08], [9.5, 3.32, 1.71], [2.13, 6.44, 0.43], [10.59, 6.72, 9.68], [10.5, 0.37, 2.9], [4.72, 7.8, 0.39], [0.35, 10.33, 8.62], [5.21, 4.49, 8.27], [3.46, 1.84, 3.19], [2.6, 10.01, 5.53], [2.76, 9.44, 6.76], [7.54, 3.16, 6.99], [3.66, 3.65, 0.59], [4.35, 7.71, 5.18], [8.38, 10.23, 5.27], [10.27, 3.93, 8.22], [3.68, 5.4, 3.1], [10.04, 2.69, 8.8], [1.96, 1.4, 7.35], [6.25, 3.75, 2.08], [10.39, 6.23, 2.45], [8.1, 9.36, 2.2], [1.58, 6.24, 4.9], [6.43, 10.15, 9.76], [7.43, 9.48, 9.24], [7.99, 1.69, 3.87], [9.42, 4.7, 4.61], [2.33, 2.01, 3.99], [1.27, 3.12, 3.78], [8.06, 1.32, 0.76], [6.96, 2.0, 6.67], [7.99, 5.77, 7.6], [6.32, 6.75, 2.93], [6.1, 5.05, 5.23], [3.04, 4.19, 6.05], [7.91, 9.06, 5.5], [2.82, 6.56, 7.99], [1.23, 1.4, 0.79], [4.07, 9.32, 2.86], [7.28, 7.95, 5.83], [2.69, 8.5, 2.72], [4.91, 1.05, 0.94], [0.46, 4.14, 7.0], [5.35, 7.74, 8.2], [2.28, 3.92, 9.15], [6.82, 9.54, 1.8]], "Si": [[7.82, 2.48, 2.3], [6.54, 0.25, 0.62], [8.91, 2.85, 10.62], [0.73, 10.65, 10.43], [10.69, 3.32, 5.3], [0.02, 1.22, 7.69], [5.57, 5.02, 3.36], [4.16, 3.48, 9.46], [4.97, 8.96, 9.63], [9.45, 0.69, 4.42], [2.28, 2.62, 10.59], [2.45, 4.5, 4.24], [3.83, 7.9, 7.01], [3.53, 5.39, 1.13], [0.37, 6.85, 0.82], [7.94, 4.72, 5.91], [2.21, 10.47, 8.15], [9.31, 5.43, 8.97], [9.02, 7.7, 2.18], [2.05, 3.22, 7.43], [10.03, 8.76, 9.35], [4.6, 6.15, 8.88], [4.65, 2.7, 1.79], [4.25, 9.62, 4.72], [1.03, 9.69, 2.43], [1.7, 0.93, 5.49], [9.2, 10.7, 1.51], [5.5, 8.28, 2.04], [7.06, 4.33, 8.42], [4.07, 1.19, 10.0], [1.91, 5.56, 6.62], [5.2, 1.58, 6.55], [7.02, 0.8, 5.1], [0.23, 2.17, 2.29], [6.07, 6.98, 4.85], [9.09, 4.92, 2.65], [2.87, 8.13, 0.82], [3.03, 7.07, 3.96], [4.85, 4.05, 6.4], [6.73, 5.21, 0.71], [3.76, 0.28, 2.19], [10.73, 6.02, 4.18], [1.74, 5.94, 9.42], [7.23, 7.5, 7.62]]}}, "density": {"method": "It's an input.", "g_per_cm3": 2.54}, "pressure": {"method": "The static pressure at that density, in r²SCAN+rVV10 by our DFT code.", "known_error": "It was within 1.5 GPa of VASP's in 19 films. It depends on the quench, and isn't a prediction of a deposited film's stress.", "gpa": -8.4}, "thermal_conductivity": {"method": "Calculated by the harmonic theory of Allen and Feldman, in r²SCAN+rVV10 without spin, by our plane-wave PAW DFT code. That relaxed the cell's atoms again at its volume, to 0.003 eV/Å, and found its force constants by perturbation theory, at 500 eV and the k-point (¼, ¼, ¼). They were interpolated to 4×4×4 wavevectors, with the long-ranged forces of the Born charges. A mode's diffusivity sums its couplings to the others by the heat flux, and we gave that sum's delta function a Gaussian's standard deviation of 1.7 meV, which is four spacings of the lower half of the modes. The modes have Bose–Einstein statistics, and the structure is frozen at every temperature. Anharmonicity, the long free paths of sound waves, any electrons' heat and a film's interfaces are left out.", "known_error": "It failed its check, and can read far too low. For 17 films of silicon nitride, silicon and carbon at room temperature, it gave a median 0.7 of the measured value, and 0.4 to 1.0 for eight in ten. It told them apart no better than one constant does. Hydrogenated silicon came out at a third of the measured value, and a bulk diamond-like carbon at under a tenth. Three carbon films read 0.8 to 1.5 at room temperature, and 0.4 to 0.9 at 100 K.", "cautions": ["Some of these results are doubtful; see the notes after them."], "at_300_k_w_per_m_k": 1.18, "along_x_y_and_z_at_300_k_w_per_m_k": [1.13, 1.26, 1.14], "by_temperature_w_per_m_k": {"100 K": 0.479, "150 K": 0.754, "200 K": 0.949, "250 K": 1.08, "300 K": 1.18, "400 K": 1.29, "500 K": 1.35, "600 K": 1.39}, "notes_on_the_results": {"cautions": ["In this cell, halving or doubling the Gaussian changes the value at 300 K by 11%.", "In this cell, halving or doubling the Gaussian changes the value at 100 K by 24%."]}}, "dielectric_response": {"method": "Perturbation theory in r²SCAN+rVV10 by our DFT code, on a shifted 2×2×2 mesh, with the ions' part from the harmonic modes at Γ. One soft mode can dominate that part in a cell.", "known_error": "These weren't checked against measurements, and defect levels in a quenched cell's gap can inflate them. In 16 cells the electronic constant was a median 7% above that of a method in VASP, and the static one 11%.", "electronic_dielectric_constant": 8.22, "static_dielectric_constant": 11.9, "mean_born_charges_e": {"C": -2.05, "Si": 2.6}}, "run_times": ["r²SCAN+rVV10 relaxation, perturbation theory with a field and Allen–Feldman sums in our DFT code (100 atoms): 659 s on 16 vCPUs (AMD EPYC)."]}